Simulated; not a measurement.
{"title": "Diffusion of Fe through CsCl-type RuSi, by Ru vacancies", "series": ["Fe in silicides, on a metal's site", "Guests in CsCl-type RuSi, on the Ru site"], "method": "Plane-wave PAW DFT in our DFT code, in a neutral periodic cell of the ideal crystal, of fixed size, at 0 K, with no zero-point energy or spin–orbit coupling. The learned potential PET-OMat-S 1.0 proposed starting structures, and gives none of the values. r²SCAN relaxed them with quicker settings: a 2×2×2 k-mesh, a smearing of 0.2 eV, coarser grids, larger cores for a host's late metals, and plane waves that fade out around 390 eV. r²SCAN's energies are single points at those structures, on a 6×6×6 mesh (interpolated from a coarser one) with that cutoff at 510 eV and a search for lower electronic and magnetic states, and are extrapolated from a smearing of 0.1 eV to none. PBEsol, RPBE and optB86b-vdW gave single points on the coarse mesh, with spin only where r²SCAN has moments and with those structures stretched to each one's own lattice, and take r²SCAN's correction for the mesh.", "search": "The potential found 5 forms and tried 35 paths between them. r²SCAN then made 8 relaxations, screened the saddles that could matter by single points, and made 8 climbing-image elastic bands, from bent starts. No saddle's vibrations were calculated. The search allows one vacancy, within 5.3 Å of the guest, and at most one host atom on a wrong site, so it leaves out clusters of vacancies. This is diffusion through the perfect lattice, while in a real film grain boundaries are often much faster.", "definitions": "The migration barrier is the highest saddle of the lowest path found on which the guest can travel without end, over the defect's lowest form. The pair has to travel as a whole, so the vacancy must also get round the guest, or leave it and come back. A binding energy is positive where the two attract. The activation energies are the highest saddle over the lone guest on its site, with and without the cost of making the vacancy, and hold at low temperature while few guests are paired. But where a vacancy costs less than the binding energy, most guests on these sites are paired in equilibrium, so the one with equilibrium vacancies counts from the pair, and equals the migration barrier. Clusters aren't allowed for. A guest that prefers another sort of site has to pay that difference too. A removed host atom goes to a reservoir at either of two limits. Each is where the host meets that pure element (hexagonal close-packed Ru; diamond-cubic Si) or, if that comes first, where the other element's vacancies cost nothing. Each method has its own limits, which are named as in r²SCAN. These are outer bounds, which ignore antisites, the host's other compounds and any that the guest would form. A relaxation volume is by how much the defect would swell a free crystal, and directions are on the conventional cell's three axes.", "known_errors": "Against measurements, the main method's activation energies with equilibrium vacancies, taken at a pure element's chemical potential or midway between the two and not at these records' narrower limits, were 51% off on average (2.25 eV, and at worst 101% too high, for Mo in MoSi₂) for 10 cases in TiC, ZrC, NbC, NiAl, MoSi₂, TiSi₂, CoSi₂ and TiN, and 9 were too high. That misses our mark for the values. The other functionals erred alike. The cell's size and the search's limits explain a part. The rest, which wasn't tested, is probably that real samples are off stoichiometry, and diffuse by clusters of defects or along boundaries. So diffusion in a real film may be many decades faster. The barrier wasn't checked apart from the other terms. In tests, a final mesh 1.6 times as dense moved 9 barriers by 0.01 eV on average (0.4% of their size, and 0.03 eV at most), and 21 vacancies' formation energies by 0.03 eV on average (1.4% of their size, and 0.13 eV at most). Cells of twice the size moved 14 barriers by 0.09 eV on average (3.0% of their size, and 0.39 eV at most), and 12 vacancies' formation energies by 0.07 eV on average (2.3% of their size, and 0.29 eV at most). VASP in our DFT code's place moved 7 barriers by 0.01 eV on average (0.3% of their size, and 0.02 eV at most), and 4 vacancies' formation energies by 0.01 eV on average (0.3% of their size, and 0.02 eV at most). The search can miss a lower path or form. Of 53 routes that a test searched again, twice as hard and with other potentials, 4 ended with a saddle or a resting form over 0.1 eV lower, and 2 with one that much higher, by up to 23% of the barrier. Binding energies are less sure in proportion. The denser mesh moved 7 of them by 0.03 eV on average (9% of their size, and 0.06 eV at most), and the larger cells moved 10 by 0.04 eV (10%, and 0.14 eV at most).", "doubts": ["Some of these results are doubtful; see the notes after them."], "host": {"name": "CsCl-type RuSi", "structure": "CsCl type", "space_group": "Pm-3m (221)", "r²SCAN lattice constants, Å": [2.914, 2.914, 2.914], "r²SCAN bulk modulus, GPa": 279, "supercell": "108 sites, at least 12.36 Å from their images", "formation energy, eV per atom": {"r²SCAN": -0.65, "PBEsol": -0.71, "RPBE": -0.6, "optB86b-vdW": -0.59}, "r²SCAN mean Bader charges, e": {"Ru": -0.78, "Si": 0.78}, "r²SCAN chemical potentials, in eV from the pure elements'": {"Si-rich": {"Ru": -1.3, "Si": 0.0}}}, "values": {"migration barrier, eV": {"r²SCAN": 3.98, "PBEsol": 3.93, "RPBE": 3.56, "optB86b-vdW": 3.7}, "vacancy's formation energy, eV": {"against pure Ru": {"r²SCAN": 1.98, "PBEsol": 2.03, "RPBE": 1.86, "optB86b-vdW": 1.89}, "Ru-rich (where Si vacancies cost nothing)": {"PBEsol": 1.52, "RPBE": 1.13, "optB86b-vdW": 1.31}, "Si-rich": {"r²SCAN": 0.68, "PBEsol": 0.6, "RPBE": 0.66, "optB86b-vdW": 0.71}}, "activation energy with equilibrium vacancies, eV": {"Ru-rich (where Si vacancies cost nothing)": {"r²SCAN": 4.83, "PBEsol": 5.31, "RPBE": 4.59, "optB86b-vdW": 4.89}, "Si-rich": {"r²SCAN": 4.56, "PBEsol": 4.39, "RPBE": 4.12, "optB86b-vdW": 4.29}}, "binding energy of the lowest pair, eV": {"r²SCAN": 0.1, "PBEsol": 0.13, "RPBE": 0.1, "optB86b-vdW": 0.12}, "activation energy at a fixed concentration of vacancies, eV": {"r²SCAN": 3.88, "PBEsol": 3.79, "RPBE": 3.46, "optB86b-vdW": 3.58}, "r²SCAN binding energy of a pair 5.05 Å apart, partly with the quicker settings, eV": -0.07, "the path's highest hop that moves the guest": {"in which": "the guest moves 2.94 Å", "its top over the lowest pair, eV": {"r²SCAN": 3.0, "PBEsol": 3.53, "RPBE": 2.97, "optB86b-vdW": 3.26}}, "directions": "That barrier is for travel in all three dimensions."}, "rates": {"about": "Each is log₁₀ of a rate in s⁻¹, as ν exp(−E/kT) with that functional's energy. ν is 4.6 THz, the frequency in a sine-shaped well of the limiting hop's r²SCAN height, length and mass. That leaves out the entropy and the number of equivalent hops, which can add two or more decades, and an error of 0.1 eV is 0.75 decades at 400 °C.", "one pair's passages over the highest saddle": {"100 °C": {"r²SCAN": -41.0, "PBEsol": -40.4, "RPBE": -35.5, "optB86b-vdW": -37.4}, "400 °C": {"r²SCAN": -17.1, "PBEsol": -16.7, "RPBE": -14.0, "optB86b-vdW": -15.1}, "800 °C": {"r²SCAN": -6.0, "PBEsol": -5.8, "RPBE": -4.1, "optB86b-vdW": -4.7}}}, "the lowest form, in r²SCAN": {"form": "The guest is on a site of Ru, 0.01 Å from its centre. Empty site: Ru (2.9 Å from the guest).", "guest's nearest atoms' distances, Å": {"Si": [2.41, 2.41, 2.41, 2.42, 2.47, 2.47, 2.47, 2.47], "Ru": [2.88, 2.89, 2.89, 2.89, 2.89]}, "guest's Bader charge, e": -0.34, "guest's Bader volume, Å³": 11.4, "guest's moment, μB": 0.25, "relaxation volume, Å³": -9.9, "atoms around the guest (x y z from it, Å)": "Si -1.33 -1.33 1.51; Si -1.33 1.33 1.51; Si 1.33 -1.33 1.51; Si 1.33 1.33 1.51; Si -1.43 -1.43 -1.41; Si -1.43 1.43 -1.41; Si 1.43 -1.43 -1.41; Si 1.43 1.43 -1.41; Ru 0.00 0.00 -2.88; Ru 0.00 2.89 0.01; Ru -2.89 0.00 0.01; Ru 0.00 -2.89 0.01; Ru 2.89 0.00 0.01"}, "the highest saddle, in r²SCAN": {"on a hop in which": "an atom of Ru moves 2.89 Å", "that atom's nearest atoms' distances, Å": {"Si": [2.2, 2.2, 2.38, 2.38]}, "guest's nearest atoms' distances, Å": {"Si": [2.4, 2.4, 2.43, 2.43, 2.44, 2.44, 2.46, 2.46], "Ru": [2.82, 2.88, 2.88, 2.88, 3.0]}, "guest's Bader charge, e": -0.32, "guest's Bader volume, Å³": 11.2, "guest's moment, μB": 0.75, "relaxation volume, Å³": -1.6, "atoms around the guest (x y z from it, Å)": "Si 1.43 -1.41 -1.31; Si -1.43 -1.41 -1.31; Si 1.34 1.43 1.44; Si -1.34 1.43 1.44; Si -1.42 1.47 -1.33; Si 1.42 1.47 -1.33; Si 1.32 -1.31 1.60; Si -1.33 -1.31 1.60; Ru 0.00 0.04 -2.82; Ru 0.00 -2.88 0.13; Ru -2.88 0.04 0.14; Ru 2.88 0.04 0.14; Ru 0.00 3.00 0.04"}, "path": {"about": "Energies here are r²SCAN's with the quicker settings, over form A, which is the lowest with the final ones. These hops can be repeated without end, and each round advances the guest by 1.68 Å along [1 1 -1] on average.", "forms": {"A": {"energy, eV": 0.0, "form": "The guest is on a site of Ru, 0.01 Å from its centre. Empty site: Ru (2.9 Å from the guest)."}, "B": {"energy, eV": 0.14, "form": "The guest is on a site of Ru, 0.0 Å from its centre. Empty site: Ru (4.1 Å from the guest)."}}, "hops": [{"from": "A", "to": "B", "in which": "an atom of Ru moves 2.89 Å", "top, eV": 3.63}, {"from": "B", "to": "A", "in which": "an atom of Ru moves 2.89 Å", "top, eV": 3.63}, {"from": "A", "to": "A", "in which": "the guest moves 2.94 Å", "top, eV": 2.72}]}, "notes_on_the_results": {"doubts": ["A host atom's hop limits the path, and atoms can take wrong sites well under its top. Cycles with two host atoms on wrong sites weren't tried, so the barrier is an upper bound."]}, "run_times": ["r²SCAN relaxation of the perfect supercell, in our DFT code (108 atoms): 90 s on 16 vCPUs (Intel Xeon).", "r²SCAN single points at the full cutoff, on the fine mesh with a search for lower electronic states, and on the coarse mesh, in our DFT code, 9 runs (107 to 108 atoms): 35 to 78 s each on one H100.", "single points in PBEsol, RPBE, optB86b-vdW, in our DFT code, 4 runs (107 to 108 atoms): 10 to 95 s each on one H100.", "relaxations of a reference crystal or molecule in each functional, in our DFT code, 8 runs (2 to 8 atoms): 6 to 20 s each on 8 vCPUs (AMD EPYC).", "a search for forms and paths with the learned potential PET-OMat-S 1.0, which only proposes structures (107 atoms): 690 s on 8 vCPUs (AMD EPYC).", "a stretch of the search for the lowest path, which is many r²SCAN relaxations and elastic bands, in our DFT code (107 atoms): 354 s on one H100.", "a search for single sites' forms with the learned potential PET-OMat-S 1.0, which only proposes structures, 2 runs (107 to 108 atoms): 47 to 286 s each on 4 vCPUs (Intel Xeon).", "r²SCAN relaxations of one site, in our DFT code, 2 runs (107 to 108 atoms): 37 to 175 s each on 8 vCPUs (AMD EPYC, AMD EPYC 9755)."]}